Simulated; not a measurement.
{"formula": "LaIr2B2N", "space_group": "I4/mmm", "property": "optical response and colour of a metal", "method": {"name": "r²SCAN", "program": "dft", "known_error": "In our tests on 21 metals, its reflectance near 633 nm missed the measured one by 4 percentage points in the median, but by 19 to 28 in copper, TiN and AuAl₂, and in an earlier test by 38 in VN."}, "notes": ["The spectrum is that of independent particles, without local fields or spin–orbit coupling. The free electrons' damping isn't calculated, but taken as 0.1 eV. The transitions between bands are smeared by 0.1 eV, and their lifetimes, which would smooth peaks and dips, are left out.", "A reflectance is a flat surface's at normal incidence, and the colour is that of its mirror reflection in daylight. They and ε are means over polarisations. The film is free-standing and has that mean ε, and the sunlight is AM1.5G. The sphere is far smaller than the wavelength, and a value for a range is a mean over photon energy.", "r²SCAN misplaces the f levels of La, so the transitions from or to them are unreliable.", "The lowest plasmon is taken as the first energy at which ε₁ rises through zero with an ε₂ under 2, or under 5 if that zero is sharp. The strongest peak of energy loss can lie far higher. Over 8 eV ε₁ often grazes zero, so the plasmon can be many eV wide, and another zero could have counted. Its energy hasn't been tested against measurement."], "values": {"unscreened_plasma_energy_of_free_electrons_eV": 3.67, "least_unscreened_plasma_energy_over_polarisations_eV": 3.57, "polarisation_of_plasmon_and_onset": "none, as they are those of the mean ε", "lowest_plasmon_eV": 17.98, "interband_onset_eV": null, "reflectance_percent": {"450 nm": 46, "550 nm": 42, "633 nm": 43, "650 nm": 43}, "permittivity_at_633_nm": {"ε1": 10, "ε2": 13}, "interband_ε2": {"0.5 eV": 18, "0.75 eV": 14, "1 eV": 10, "1.25 eV": 11, "1.5 eV": 11, "2 eV": 13, "3 eV": 16, "5 eV": 9.2}, "colour_CIELAB": {"L*": 71, "a*": 2, "b*": -3, "C*": 4}, "sunlight_absorbed_by_an_opaque_piece_percent": 55, "daylight_through_a_10_nm_film_percent": 30, "width_of_hyperbolic_range_eV": 0.0, "absorption_of_a_small_sphere_in_water_um2_per_um3": {"400 to 700 nm": 11, "700 to 1350 nm": 6.2}, "mean_interband_ε2_from_800_to_2500_nm": 13}, "structure": {"cell": {"a": 3.898, "c": 10.108}, "sites": [["La", "2a", 0, 0, 0], ["Ir", "4d", 0, 0.5, 0.25], ["B", "4e", 0, 0, 0.3537], ["N", "2b", 0, 0, 0.5]], "relaxed_in": "r²SCAN", "starting_structure": "a calculated one, made by putting other elements into a structure from the Materials Project or the Crystallography Open Database and relaxing it with the learned potential PET-OMat"}, "ground_state": {"method": "r²SCAN", "program": "dft", "energy_above_hull_meV_per_atom": 0, "magnetic_order": "none"}, "notes_on_the_results": {"notes": ["The free electrons' plasma energy is 3.67 eV (3.6 across c and 3.9 along c). The mean ε₁ first rises through zero at 0.93 eV, but with an ε₂ of 12 that is too damped to count as a plasmon. The lowest zero that is sharp, or has little loss, is the plasmon at 17.98 eV.", "Up to 8 eV, the mean ε₂ of the transitions between bands has a local peak of 17 at 2.8 eV. It is already over 1 at 0.3 eV, the lowest energy that is looked at, so no onset is given. A clear window, in which it stays under 1 just above the plasmon, is looked for only where the plasmon lies under 5 eV.", "Between 0.5 and 5 eV, a small sphere of it in water absorbs with its most prominent peak at 0.92 eV, where its cross-section for each volume is 8.1 μm² per μm³ and ε is −2.0 + 9.4i for the polarisation that absorbs most. By 5 eV that cross-section has risen further, to 47. The sphere's plasmon needs ε₁ near −3.5 and a small ε₂.", "From 3.34 eV to 4.45 eV, ε₁ is negative for one polarisation and positive for another, and that is the widest of several such stretches. But to count as hyperbolic it has to be larger in size than ε₂ in both, and no such range is 0.05 eV wide. Within that stretch it comes nearest at 3.91 eV, where ε is 3.7 + 8.3i across c and −4.7 + 11i along c."]}, "run_times": {"this_property": ["r²SCAN single point with independent-particle optics (6 atoms, 864 k-points, 76 bands, k·p interpolation between the k-points): 50 s on 4 vCPUs (AMD EPYC)."]}}